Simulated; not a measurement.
{"formula": "Ni7SnSb2", "space_group": "I4/mmm", "property": "Mössbauer parameters", "of": {"nucleus": "119Sn"}, "method": {"name": "r²SCAN", "program": "dft", "known_error": "In our tests its isomer shifts missed 27 measured ones by 0.12 mm/s on average, and its splittings were typically a quarter off, and too large for tin(II)."}, "notes": ["The parameters are for atoms at rest. Velocities are for the γ ray of 23.87 keV. The splitting has the sign of eQVzz, for the excited level's tabulated quadrupole moment Q of −132 mb (Stone, IAEA, INDC(NDS)-0833, 2021).", "The isomer shift is against CaSnO₃ or SnO₂, from the density at the nucleus by a straight line that is fitted to the measured shifts of 27 sites. How well it ranks similar crystals hasn't been tested.", "Spin–orbit coupling is left out, which can move the gradients at and beside Sn and Sb. In our tests it moved some heavy elements' by next to nothing, and Bi's in Bi₂Se₃ by over half."], "structure": {"cell": {"a": 3.685, "c": 21.209}, "sites": [["Ni", "2a", 0, 0, 0], ["Ni", "4d", 0, 0.5, 0.25], ["Ni", "8g", 0, 0.5, 0.086], ["Sn", "2b", 0, 0, 0.5], ["Sb", "4e", 0, 0, 0.1677]], "relaxed_in": "r²SCAN", "starting_structure": "a calculated one from the Alexandria database"}, "values": {"sites": {"Sn": {"isomer_shift_mm_per_s": 1.31, "quadrupole_splitting_mm_per_s": 0.23, "Vzz_1e21_V_per_m2": -2.81, "asymmetry": 0, "Vzz_axis": "along c"}}}, "ground_state": {"method": "r²SCAN", "program": "dft", "energy_above_hull_meV_per_atom": 82, "magnetic_order": "none"}, "notes_on_the_results": {"notes": ["By Löwdin's projections, Sn's valence shell holds 1.43 s and 3.15 p electrons, of which the p orbital along the axis of Vzz holds 1.11 electrons, and the two across it 1.02 each on average. These counts move charge from anions to cations, so they compare only between sites with like neighbours, and to about 0.03 electron. In our tests an imbalance of under 0.2 electron followed the gradient poorly. In a few test crystals an s electron was worth about +3.6 mm/s of shift, and a p electron −0.4."]}, "run_times": {"this_property": ["r²SCAN single point with electric field gradients (10 atoms, 3,125 k-points): 21 s on 16 vCPUs (AMD EPYC).", "r²SCAN single point with electric field gradients (10 atoms, 1,323 k-points): 50 s on 4 vCPUs (Intel Xeon).", "r²SCAN single point (10 atoms, 675 k-points): 49 s on 4 vCPUs (Intel Xeon).", "Together these used 12 vCPU-minutes."]}}